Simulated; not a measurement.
{"formula": "C28H38Br2Cu2N2P2PtS2", "space_group": "P-1", "property": "effective masses", "method": {"name": "r²SCAN+rVV10 without spin–orbit coupling or phonons, as the bare bands' conductivity masses, averaged over each edge's carriers at 300 K", "program": "The DFT code and BoltzTraP2 26.3.1", "known_error": "We have no test on bands as narrow as its holes', whose masses depend strongly on the functional, and whose real carriers often hop as small polarons, while in our tests the electrons' masses of 12 semiconductors were 8% off HSE06's."}, "notes": ["A carrier's mass is the harmonic mean over directions.", "The distance to the next band is the least at one k-point, among the states within 0.1 eV of the edge.", "Spin–orbit coupling on its heavy atoms can change the masses markedly.", "Values are capped at 50 mₑ. A heavier mass is only rough, and the interpolation's noise can make it far too light.", "Coordinates of k are in the reciprocal axes of the conventional cell.", "The remaining notes are on the crystal's structure and ground state.", "r²SCAN binds monovalent Cu in halides too weakly against divalent Cu and the metal, by 0.3 to 0.5 eV for each Cu atom in our tests against measurement. So it makes the real CuCl, CuBr and CuI unstable, and halides with less Cu too stable.", "r²SCAN+rVV10 puts Cu's and Ag's filled d levels too high, so such a compound's gap is typically 0.6 to 1.1 eV too narrow, and can close."], "values": {"electron_mass_mₑ": 2.5, "electron_masses_by_direction_mₑ": {"at 2° from a": 1.3, "at 5° from the normal to the ac plane": 2.8, "at 7° from the normal to the ab plane": 21}, "electron_density_of_states_mass_mₑ": 3.4, "effective_density_of_conduction_states_at_300_K_per_cm3": 1.6e+20, "conduction_bottom_at": "zone-boundary point k = (0, 0.5, 0)", "distance_to_the_next_conduction_band_eV": 0.43, "hole_mass_mₑ": 3.7, "hole_masses_by_direction_mₑ": {"at 14° from the normal to the bc plane": 1.8, "at 23° from [01−1]": 4.4, "at 19° from [011]": "over 50"}, "hole_density_of_states_mass_mₑ": 5.3, "effective_density_of_valence_states_at_300_K_per_cm3": 3e+20, "valence_top_at": "zone-boundary point k = (0.5, 0, 0)", "distance_to_the_next_valence_band_eV": 0.05}, "structure": {"cell": {"a": 9.076, "b": 9.545, "c": 9.897, "alpha": 78.07, "beta": 82.98, "gamma": 89.43}, "sites": [["N", "2i", 0.0352, 0.7244, 0.4601], ["H", "2i", 0.0284, 0.354, 0.0775], ["H", "2i", 0.0381, 0.601, 0.1897], ["H", "2i", 0.0866, 0.6594, 0.7593], ["H", "2i", 0.1159, 0.4676, 0.3142], ["H", "2i", 0.1186, 0.1532, 0.3645], ["H", "2i", 0.159, 0.9854, 0.317], ["H", "2i", 0.1642, 0.0743, 0.6363], ["H", "2i", 0.1649, 0.686, 0.9081], ["H", "2i", 0.1729, 0.9035, 0.5884], ["H", "2i", 0.2201, 0.373, 0.6029], ["H", "2i", 0.2267, 0.6171, 0.2157], ["H", "2i", 0.2309, 0.1452, 0.2043], ["H", "2i", 0.2825, 0.9401, 0.7151], ["H", "2i", 0.3356, 0.8387, 0.4021], ["H", "2i", 0.3393, 0.5942, 0.466], ["H", "2i", 0.41, 0.4378, 0.9613], ["H", "2i", 0.4731, 0.3364, 0.1751], ["H", "2i", 0.4908, 0.7558, 0.3223], ["H", "2i", 0.4978, 0.9409, 0.3262], ["Pt", "1a", 0, 0, 0], ["Cu", "2i", 0.3561, 0.0922, 0.9561], ["C", "2i", 0.0661, 0.7015, 0.8543], ["C", "2i", 0.0709, 0.6618, 0.3737], ["C", "2i", 0.1159, 0.5817, 0.2671], ["C", "2i", 0.1361, 0.0979, 0.2779], ["C", "2i", 0.1514, 0.1513, 0.9142], ["C", "2i", 0.1765, 0.9596, 0.6736], ["C", "2i", 0.2396, 0.2562, 0.8693], ["C", "2i", 0.2851, 0.4377, 0.6525], ["C", "2i", 0.3041, 0.3899, 0.793], ["C", "2i", 0.3532, 0.5628, 0.5749], ["C", "2i", 0.3939, 0.4733, 0.853], ["C", "2i", 0.4419, 0.6452, 0.6355], ["C", "2i", 0.4563, 0.836, 0.3831], ["C", "2i", 0.461, 0.5987, 0.776], ["P", "2i", 0.0286, 0.8915, 0.8103], ["S", "2i", 0.4656, 0.1967, 0.4551], ["Br", "2i", 0.3913, 0.8392, 0.0283]], "relaxed_in": "r²SCAN+rVV10", "starting_structure": "a measured one from the Crystallography Open Database"}, "ground_state": {"method": "r²SCAN+rVV10", "program": "dft", "energy_above_hull_meV_per_atom": 207, "magnetic_order": "none"}, "notes_on_the_results": {"notes": ["Holes, whose edge lies at the zone-boundary point k = (0.5, 0, 0): 1.76 mₑ at 14° from the normal to the bc plane, 4.36 at 23° from [01−1] and 100 at 19° from [011], with a harmonic mean of 3.72. Their density-of-states mass, with all bands and valleys, is 5.26 mₑ. At the edge's own wavevector, the next band lies 0.12 eV lower. Among the states within 0.1 eV of the edge, that vertical distance falls to about 0.05 eV.", "The remaining notes are on the crystal's structure and ground state.", "The crystal's relaxation began in space group P1 with 77 atoms in the primitive cell, and ended within 0.03 Å of the higher symmetry of space group P-1."]}, "run_times": {"this_property": ["r²SCAN+rVV10 single point with band energies, 6 runs (77 atoms, 18 k-points): from 25 s (bands at 1 k-point) to 4.3 min (bands at 320 k-points) on 16 vCPUs (AMD EPYC), summing to 16 min.", "BoltzTraP2, band interpolation and Boltzmann transport (77 atoms, 6 bands, 559 irreducible k-points): 4 s on 4 vCPUs (Intel Xeon).", "Together these used 4.3 vCPU-hours."]}}